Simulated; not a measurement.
{"formula": "Li2Cd3(SeO3)4", "space_group": "P-1", "property": "spin–orbit splittings at the band edges", "method": {"name": "r²SCAN with spin–orbit coupling", "program": "dft", "known_error": "In our tests on 11 semiconductors with no atom heavier than tellurium, r²SCAN's split-off energies were typically 5% under the measured ones (in Carrier and Wei, arXiv:cond-mat/0403409), while its gaps are usually too narrow, and its spin splittings have had only one test against measurement (Sakano et al., arXiv:1205.3005)."}, "notes": ["The bands, and so the gap, were made self-consistent with spin–orbit coupling, with no atom moved.", "The crystal has an inversion, which with time reversal keeps every level twofold, so no band's spins are split.", "Coordinates of k are in the reciprocal axes of the conventional cell.", "The remaining notes are on the crystal's structure and ground state.", "The gap in r²SCAN is typically 20 to 30% too narrow, by our tests."], "structure": {"cell": {"a": 7.682, "b": 8.596, "c": 10.838, "alpha": 103.74, "beta": 92.41, "gamma": 115.38}, "sites": [["Li", "2i", 0.1038, 0.4568, 0.0826], ["Li", "2i", 0.2051, 0.4534, 0.5657], ["Cd", "1a", 0, 0, 0], ["Cd", "1b", 0, 0, 0.5], ["Cd", "2i", 0.3169, 0.3854, 0.8377], ["Cd", "2i", 0.3474, 0.2836, 0.291], ["Se", "2i", 0.0688, 0.7322, 0.7067], ["Se", "2i", 0.1399, 0.8158, 0.2272], ["Se", "2i", 0.479, 0.7512, 0.4289], ["Se", "2i", 0.4867, 0.7876, 0.0181], ["O", "2i", 0.0015, 0.3639, 0.8996], ["O", "2i", 0.023, 0.5183, 0.6583], ["O", "2i", 0.0476, 0.182, 0.6946], ["O", "2i", 0.0677, 0.27, 0.1679], ["O", "2i", 0.0926, 0.2555, 0.4041], ["O", "2i", 0.1968, 0.9893, 0.1601], ["O", "2i", 0.2767, 0.1611, 0.9313], ["O", "2i", 0.3129, 0.0584, 0.5116], ["O", "2i", 0.3833, 0.6048, 0.0748], ["O", "2i", 0.4183, 0.6835, 0.5626], ["O", "2i", 0.4435, 0.6813, 0.8578], ["O", "2i", 0.4391, 0.4017, 0.6481]], "relaxed_in": "r²SCAN", "starting_structure": "a measured one from the Crystallography Open Database"}, "values": {"r²SCAN_gap_without_the_coupling_eV": 4.09, "r²SCAN_gap_with_the_coupling_eV": 4.08, "valence_top_at": "zone-boundary point k = (0, 0.5, 0)", "conduction_bottom_at": "near k = (0.37, −0.21, 0.46)", "valence_spin_splitting_meV": 0, "valence_spin_splitting_coefficient_α_eV_Å": 0, "conduction_spin_splitting_meV": 0, "conduction_spin_splitting_coefficient_α_eV_Å": 0}, "measured": ["Measured: band gap 4.88 eV (powder, UV-vis diffuse reflectance)."], "ground_state": {"method": "r²SCAN", "program": "dft", "energy_above_hull_meV_per_atom": 1, "magnetic_order": "none"}, "notes_on_the_results": {"notes": ["Without the coupling, neither edge is a threefold level that lies clear of the other bands, so no split-off energy is given."]}, "run_times": {"this_property": ["r²SCAN+SOC single point with band energies (42 atoms, 18 k-points, with a search for the band edges over many further k-points): 69 s on 16 vCPUs (AMD EPYC)."]}}